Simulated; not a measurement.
{"series": "The residual resistivity of Mo (bcc) with Mg on sites of Mo", "what_changes": "their number", "about": "These values are gathered from the members' own records, and the series may have further members that aren't given here. A pair of members is compared in the methods that have both. The methods disagree on it if two put it in opposite orders, each by more than any stated margin, and it's otherwise too close to tell if one is within that margin. Signs are counted likewise. A percentage is null where the mean size is within the margin. Agreement between methods doesn't show that they're right.", "quantities": [{"quantity": "the residual resistivity, in µΩ·cm", "methods_and_checks": ["The Kubo–Greenwood formula on plane-wave DFT in VASP, with our own extrapolation from an added scattering rate η to none, in three random supercells of about 200 sites, with their atoms at rest after relaxations by a learned potential and then PBEsol. The cells' scatter leaves a value unsure by several per cent or more, in all the methods alike, so close members' order is unsure. We didn't calculate whether a crystal would hold so much disorder. We compared about 680 of our results with about 3 defects for each 100 sites, in PBEsol, with the dilute limit by another method and program, which they needn't match exactly. In hosts with ample carriers, about 530 defects with no spin gave a median of 0.99 times that limit, with four fifths between 0.78 and 1.22 times, and all between 0.3 and 2.5. Another 70 weak scatterers, whose limit is under 5 µΩ·cm, gave 0.8 to 2.3 times, and 34 that were run with spin 0.2 to 1.9. In semimetals and other hosts with few carriers, 46 gave 0.1 to 3.3 times. That leaves out the cases that we call unresolved and ten whose guests lay in another place, and no larger amount was compared. The functionals share these errors, so their spread is no bound on them. This method narrowly passed its lab check on crystals. r²SCAN (or PBEsol, for three with moments) was off by a factor of 1.32 on average, where our limit for passing is 1.35, against the measured residual resistivities of 21 crystals with 2 to 26% of vacancies or solutes. It gave 0.6 to 1.3 times the measured value, but 3.5 times for one nitride whose perfect crystal is unstable. It put in the right order all ten pairs that differ only in amount, and whose measured values differ by over 20%. None had interstitials or exchanged atoms, and none was of NiAl, TiN, Ru, Mo, Rh or Ir."], "members": [{"member": "3.0 for each 100 of all its sites", "r²SCAN": 16.4, "PBEsol": 16.4, "LDA": 16.3}, {"member": "6.0 for each 100 of all its sites", "r²SCAN": 33.5, "PBEsol": 32.7, "LDA": 32.0}], "agreement": {"margin": 2.0, "all methods": {"on_each_member's_sign": {"agree": 2, "disagree": 0}, "on_each_pair's_order": {"agree": 1, "disagree": 0}}, "PBEsol against r²SCAN": {"on_each_member's_sign": {"agree": 2, "disagree": 0}, "on_each_pair's_order": {"agree": 1, "disagree": 0}, "mean_difference": -0.4, "mean_absolute_difference_as_percent_of_the_mean_size": 1.6, "mean_absolute_difference_in_changes_between_members_as_percent_of_their_mean_size": 4.7}, "LDA against r²SCAN": {"on_each_member's_sign": {"agree": 2, "disagree": 0}, "on_each_pair's_order": {"agree": 1, "disagree": 0}, "mean_difference": -0.8, "mean_absolute_difference_as_percent_of_the_mean_size": 3.2, "mean_absolute_difference_in_changes_between_members_as_percent_of_their_mean_size": 8.2}}}]}